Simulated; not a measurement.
{"formula": "Gd2Ni12As7", "space_group": "P-6", "property": "magnetic ground state among collinear orders", "method": {"name": "r²SCAN", "program": "dft", "known_error": "On compounds whose moments are Gd's in our tests, it told rightly whether a magnet has a net moment or is an antiferromagnet in 74 of 88, and gave a net moment to 14 of the 68 antiferromagnets. Its competing phases and elements may have used any of our builds. Put on one zero, their energies agreed within 0.13 meV per atom in nine of ten, but about one magnetic run in fifty ended in another state."}, "notes": ["The moments are spins alone, and a site's is that within a sphere whose radius is about 0.4 of its atom's shortest bond.", "A label such as Gd1 counts that element's sites, in the structure's order.", "r²SCAN can choose the wrong magnetic order in a metal."], "caution": "Some of these results are doubtful; see the notes after them.", "structure": {"cell": {"a": 9.299, "c": 3.827}, "sites": [["Gd", "1a", 0, 0, 0], ["Gd", "1d", "1/3", "2/3", 0.5], ["Ni", "3j", 0.1027, 0.3912, 0], ["Ni", "3j", 0.3882, 0.2049, 0], ["Ni", "3k", 0.0426, 0.7585, 0.5], ["Ni", "3k", 0.554, 0.1251, 0.5], ["As", "1e", "2/3", "1/3", 0], ["As", "3j", 0.0702, 0.6235, 0], ["As", "3k", 0.2626, 0.0352, 0.5]], "relaxed_in": "r²SCAN", "starting_structure": "a calculated one from the Open Quantum Materials Database"}, "values": {"magnetic_order": "ferrimagnetic", "kind_of_order_is_decided_in_this_method": false, "net_moment_μB_per_formula_unit": 0.11, "magnetisation_T": 0.004, "site_moments_μB": {"Gd1": 7.07, "Gd2": -7.05}, "spin_polarisation_at_fermi_level_percent": -5, "list_of_orders": [{"order": "the ground state's order (spins opposed in none of the Gd1–Gd1 pairs at 3.83 Å, none of the Gd2–Gd2 pairs at 3.83 Å and all of the Gd1–Gd2 pairs at 5.70 Å)", "energy_meV_per_magnetic_atom": -3.3}, {"order": "spins opposed in none of the Gd1–Gd1 pairs at 3.83 Å, none of the Gd2–Gd2 pairs at 3.83 Å and 2/3 of the Gd1–Gd2 pairs at 5.70 Å", "energy_meV_per_magnetic_atom": -1.1}, {"order": "parallel spins", "energy_meV_per_magnetic_atom": 0}, {"order": "spins opposed in all of the Gd1–Gd1 pairs at 3.83 Å, none of the Gd2–Gd2 pairs at 3.83 Å and half of the Gd1–Gd2 pairs at 5.70 Å", "energy_meV_per_magnetic_atom": 0.3}]}, "ground_state": {"method": "r²SCAN", "program": "dft", "energy_above_hull_meV_per_atom": 0}, "notes_on_the_results": {"notes": ["By their coarse meshes of k-points, the list's energies can be several meV off.", "The polarisation is averaged over about 0.1 eV, and is negative since it favours the minority spin.", "The magnetic order is undecided, since the lowest states are too close to rank with confidence. One of them has a net moment of 7.1 μB per formula unit, and the values are for another. Its opposed Gd moments are equal, as in an antiferromagnet, and it counts as ferrimagnetic only because no symmetry relates their sites. Spins are parallel out to 3.83 Å, and opposed in all of the Gd1–Gd2 pairs at 5.70 Å and in none of the Gd1–Gd1 pairs at 7.65 Å.", "This is the lowest state found from six collinear starts. The list's distances and energies, per Gd, are from rougher runs with fewer k-points, on the structure relaxed from parallel spins. With the full k-points, and relaxed only where that promised a gain, this state lies 3.7 meV per Gd below parallel spins. Relaxing this order promised next to no gain, so its structure is the one to which the parallel start relaxed. The list leaves out further states, from +0.1 up."]}}